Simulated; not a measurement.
{"formula": "KNaPtF6", "space_group": "P312", "property": "refractive index and optical absorption", "method": {"name": "r²SCAN by independent particles, moved to HSE06's gap, without excitons, local fields, phonons or spin–orbit coupling", "program": "dft", "known_error": "In our tests on 54 crystals with direct gaps over 1.2 eV, it missed the refractive index measured below the gap by 3% on average, while Abbe numbers were about a quarter too high, and absorption near the edge was often only half the measured."}, "notes": ["If p, d or f levels of Pt form a band edge, spin–orbit coupling mixes them, which can brighten a weak or forbidden transition, though not one that parity forbids.", "If this gap lies between the filled and the empty d levels of Pt, excitations within that shell can absorb light far below it.", "The onsets share the error of HSE06's gap. We have no test on such crystals, and in our tests on nine compounds of Pd, Pt or Ir without moments, none an oxide, fluoride or chloride, HSE06 missed the measured gap by 0.3 eV on average, either way.", "The remaining notes are on the crystal's structure and ground state.", "In our tests on compounds of Rh, Ir, Pd, Pt or Au with oxygen or a halogen, the gap in r²SCAN was typically 30 to 50% narrower than HSE06's, which may itself be too wide.", "With spin–orbit coupling a gap in r²SCAN is usually too narrow, so it needn't be nearer the real one than the gap without."], "caution": "Some of these results are doubtful; see the notes after them.", "structure": {"cell": {"a": 5.666, "c": 5.498}, "sites": [["K", "1a", 0, 0, 0], ["Na", "1d", "1/3", "2/3", 0.5], ["Pt", "1f", "2/3", "1/3", 0.5], ["F", "6l", 0.386, 0.0454, 0.6987]], "relaxed_in": "r²SCAN", "starting_structure": "a calculated one from the Alexandria database"}, "values": {"refractive_index_at_long_wavelengths": 1.48, "electronic_permittivity": 2.19, "refractive_index_at_589_nm": 1.49, "refractive_index_at_589_nm_by_polarisation": {"across c": 1.5, "along c": 1.48}, "birefringence_at_long_wavelengths": 0.015, "birefringence_at_589_nm": 0.016, "abbe_number": 52, "onset_of_direct_absorption_at_1_per_μm_eV": 5.18, "onset_above_band_gap_eV": 0.1, "onset_of_direct_absorption_at_10_per_μm_eV": 7.69, "direct_absorption_at_589_nm_per_μm": 0, "efficiency_of_an_ideal_solar_cell_0.5_μm_thick_by_direct_absorption_percent": 0.0}, "ground_state": {"method": "r²SCAN", "program": "dft", "energy_above_hull_meV_per_atom": 20, "magnetic_order": "none"}, "notes_on_the_results": {"notes": ["Every transition is moved up by 1.70 eV, which makes the least direct gap 5.07 eV, as in HSE06. That is also its band gap.", "The transition across r²SCAN's least direct gap, at L, is forbidden or nearly so: its Kane energy 2|p|²/m is under 0.01 eV. The first transition at that point whose mean Kane energy is 1 eV or more lies 2.85 eV higher.", "Up to 12 eV, the mean ε₂, smoothed by 0.1 eV, has peaks of 4.6 at 7.9 eV and 14 at 9.0 eV.", "Spin–orbit coupling, which is left out, narrows the least direct gap by 0.27 eV, and may move the onsets by as much."]}, "run_times": {"this_property": ["HSE06 single point with band energies (9 atoms, 4×4×4 k-mesh, bands at 1 k-point): 13 s on 16 vCPUs (AMD EPYC).", "r²SCAN single point with independent-particle optics (9 atoms, 5×5×5 k-mesh, 76 bands, k·p interpolation between the k-points): 30 s on 4 vCPUs (AMD EPYC).", "r²SCAN single point with independent-particle optics (9 atoms, 5×5×5 k-mesh, 1 k-point for the optics, 21 empty bands): 12 s on 4 vCPUs (AMD EPYC).", "Together these used 6.3 vCPU-minutes."]}}